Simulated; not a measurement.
{"formula": "C7H7N5O3", "space_group": "P-1", "property": "band gap", "method": {"name": "HSE06, without phonons or spin–orbit coupling, but for the values that name the coupling", "program": "dft", "known_error": "In our tests on crystals of molecules or rare-gas atoms, HSE06's gap was 2 to 4.6 eV narrower than our G₀W₀'s and 3.8 narrower than one measured band gap, though 0.3 above one edge of absorption."}, "values": {"band_gap_eV": 4.07, "gap_type": "direct", "valence_top_at": "Γ", "conduction_bottom_at": "Γ", "least_direct_gap_eV": 4.07, "band_gap_with_spin_orbit_eV": 4.07}, "structure": {"cell": {"a": 6.7, "b": 7.584, "c": 7.89, "alpha": 93.72, "beta": 104.95, "gamma": 108.59}, "sites": [["C", "2i", 0.1497, 0.504, 0.2239], ["C", "2i", 0.1921, 0.3227, 0.1694], ["C", "2i", 0.2188, 0.0589, 0.3488], ["C", "2i", 0.2447, 0.3761, 0.475], ["C", "2i", 0.2639, 0.0327, 0.5309], ["C", "2i", 0.2949, 0.1779, 0.6625], ["C", "2i", 0.3147, 0.927, 0.7771], ["H", "2i", 0.0524, 0.226, 0.064], ["H", "2i", 0.1172, 0.4413, 0.7732], ["H", "2i", 0.2407, 0.6236, 0.1717], ["H", "2i", 0.2462, 0.6562, 0.4958], ["H", "2i", 0.3276, 0.8361, 0.8756], ["H", "2i", 0.3517, 0.1818, 0.94], ["H", "2i", 0.5072, 0.4556, 0.1958], ["O", "2i", 0.0783, 0.533, 0.8384], ["O", "2i", 0.1837, 0.947, 0.2159], ["O", "2i", 0.3793, 0.3545, 0.1122], ["N", "2i", 0.2165, 0.2433, 0.3357], ["N", "2i", 0.2295, 0.5337, 0.4161], ["N", "2i", 0.2755, 0.8758, 0.6061], ["N", "2i", 0.2848, 0.3516, 0.6435], ["N", "2i", 0.3288, 0.1089, 0.818]], "relaxed_in": "r²SCAN+rVV10", "starting_structure": "a measured one from the Crystallography Open Database"}, "ground_state": {"method": "r²SCAN+rVV10", "program": "dft", "energy_above_hull_meV_per_atom": 154, "band_gap_eV": 3.28, "magnetic_order": "none"}, "notes_on_the_results": {"notes": ["Spin–orbit coupling doesn't change the gap in r²SCAN on this structure, and so is taken not to change HSE06's.", "The remaining notes are on the crystal's structure and ground state.", "Its volume ends 6% smaller than in the measured structure from which it began. The calculation leaves out thermal and zero-point expansion."]}, "run_times": {"this_property": ["HSE06 single point with band energies (44 atoms, 18 k-points, bands at 6 k-points): 19 s on 16 vCPUs (AMD EPYC).", "r²SCAN single point, 2 runs (44 atoms): 6 s (36 k-points) and 19 s (120 k-points) on 16 vCPUs (AMD EPYC).", "r²SCAN single point with band energies, 2 runs (44 atoms, 36 k-points): 6 s (bands at 7 k-points) and 21 s (bands at 124 k-points) on 16 vCPUs.", "r²SCAN+SOC single point with band energies (44 atoms, 36 k-points, with a search for the band edges over many further k-points): 19 s on 16 vCPUs (AMD EPYC).", "Together these used 24 vCPU-minutes.", "Of these, the runs added for a study of the band edges with spin–orbit coupling (methods run: r²SCAN, r²SCAN+SOC) used 19 vCPU-minutes.", "A calculation may also rest on runs that weren't added for it."]}}